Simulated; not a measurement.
{"formula": "Rb2PbPuO6", "space_group": "R-3m", "property": "magnetic ordering temperature, exchange couplings and magnons", "method": {"name": "r²SCAN fit to collinear orders' energies, with a classical Monte Carlo", "program": "The DFT code and UppASD 6.0.2", "known_error": "Our tests had too few crystals with such spins to give its error."}, "notes": ["These values belong to the calculated collinear order, which may well not be the real one, and another order would have others.", "The couplings are from the energies of collinear orders, with the relaxed crystal held. 11 runs were made, in cells of up to 80 atoms. The k-meshes have 18 to 49 points.", "The Curie–Weiss temperature is much rougher than an ordering temperature, and can have the wrong sign where couplings compete.", "With the same couplings, quantum spins S would have mean-field and Curie–Weiss temperatures (S + 1)/S times as large as these classical ones.", "The remaining notes are on the crystal's structure and ground state.", "A partly filled 5f shell has several states in r²SCAN, and a calculation can end in one that is up to 0.1 eV per atom above the lowest, with another gap and another ranking of the magnetic orders. An order of the 5f electrons can distort a crystal far more here than it really does: in our tests it strained a cubic one by 3.5%.", "r²SCAN puts the filled 5f levels of plutonium too high and the empty ones too low, so the real gap may be much wider than r²SCAN's, as it was by 1.5 to 2 eV in our tests of three dioxides.", "r²SCAN can choose the wrong magnetic order, or give one to a crystal that really has none."], "caution": "Some of these results are doubtful; see the notes after them.", "structure": {"cell": {"a": 6.108, "c": 30.145}, "sites": [["Rb", "6c", 0, 0, 0.1247], ["Rb", "6c", 0, 0, 0.3747], ["Pb", "3a", 0, 0, 0], ["Pb", "3b", 0, 0, 0.5], ["Pu", "6c", 0, 0, 0.2463], ["O", "18h", 0.1503, 0.8497, 0.7155], ["O", "18h", 0.161, 0.839, 0.2079]], "relaxed_in": "r²SCAN", "starting_structure": "a calculated one from the Alexandria database"}, "values": {"neel_temperature_K": null}, "ground_state": {"method": "r²SCAN", "program": "dft", "energy_above_hull_meV_per_atom": 34, "magnetic_order": "antiferromagnetic"}, "notes_on_the_results": {"notes": ["Because of the f moments of Pu, none of the figures below is given as a value.", "They are fitted to E = −Σ J e·e over pairs of unit vectors, so a positive J favours parallel spins. There are 5 couplings, out to 8.8 Å, which take in those of longer bonds. The fit misses the energies by 0.09 meV per spin, where those energies span 22 meV per spin. The spins are Pu 1.0 μB, by the orders' net moments. Spin–orbit coupling is left out, and the functional describes the f moments of Pu badly, so what follows may be far from the truth. One of the orders lies 6.8 meV per spin below the calculated order.", "The chief couplings in meV, each with the first atom's number of such neighbours and how their spins lie: Pu–Pu −1.90 (3 at 5.96 Å, parallel), −1.64 (6 at 6.11 Å, parallel), −1.71 (3 at 6.32 Å, opposed), +0.30 (3 at 8.53 Å, parallel), −3.35 (3 at 8.79 Å, opposed).", "All of one atom's couplings add up to: Pu +0.57 meV. In such a sum each counts as positive where it favours this order. In the model, parallel spins lie 15 meV per spin above this order, with the structure held.", "Cooled in UppASD, the model ends in a spiral or canted state, 6.9 meV per spin below this order. That gain is 96.0% of the cooled state's energy. In that state the Pu–Pu pairs at 5.96 Å that are parallel in this order have a mean cosine of −0.34, and the Pu–Pu pairs at 6.11 Å that are parallel in this order have a mean cosine of −0.34.", "In a classical Monte Carlo (UppASD) the cooled state orders at 36 K, against 56 K in mean field. That state isn't the collinear order that was calculated. The order's stiffness depends on distant couplings, which stand in for all longer ones, so the Monte Carlo's figure is rough. The Curie–Weiss temperature is −115 K for these classical spins.", "The remaining notes are on the crystal's structure and ground state.", "The crystal's relaxation began in space group Fm-3m with 10 atoms in the primitive cell, and didn't keep that symmetry.", "The ground state's moments on plutonium are the spins alone, without the orbital moments that spin–orbit coupling brings. The real moments on plutonium, and their order, may be quite different, or they may vanish.", "Against the structure on which the magnetic orders were first compared, the lowest one's relaxation shifts atoms by up to 0.15 Å.", "The ground state's band edges weren't searched for again with spin–orbit coupling, so its gap with that may be too wide."]}, "run_times": {"this_property": ["r²SCAN single point, 11 runs (spin-polarised): from 42 s (40 atoms, 49 k-points) to 3.5 min (80 atoms, 18 k-points) on 16 vCPUs (Intel Xeon), summing to 21 min.", "UppASD, classical Heisenberg Monte Carlo temperature scan with the model's ground state (4 spins and 36 couplings per cell, supercells of some thousands of spins): 32 s on 16 vCPUs (AMD EPYC).", "Together these used 5.8 vCPU-hours."]}}